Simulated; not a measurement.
{"formula": "LuN", "space_group": "Fm-3m", "property": "relaxed structure and ground state", "method": {"name": "revPBE+D3", "program": "dft", "in_general": "The crystal is relaxed with density functional theory in a plane-wave PAW code, using revPBE+D3, with spin. That is revPBE, a GGA functional, with the D3(BJ) correction for dispersion forces. DFT starts from a learned potential's guess (PET-MAD or PET-OMat) where that lies near the starting structure, and from the starting structure too where the guess goes far. A few collinear magnetic orders are tried wherever a moment survives, and the relaxation keeps the starting symmetry unless such an order lowers it. All this is at 0 K, for perfectly ordered crystals, without zero-point energy, spin–orbit coupling or a Hubbard U."}, "structure": {"cell": {"a": 4.717}, "sites": [["Lu", "4a", 0, 0, 0], ["N", "4b", 0.5, 0.5, 0.5]], "relaxed_in": "revPBE+D3", "starting_structure": "a measured one from the Crystallography Open Database", "before_relaxation": {"space_group": "Fm-3m", "cell": {"a": 4.766}, "sites": [["Lu", "4a", 0, 0, 0], ["N", "4b", 0.5, 0.5, 0.5]]}}, "values": {"volume_Å3_per_atom": 13.12, "density_g_per_cm3": 11.96, "formation_energy_eV_per_atom": -1.9, "band_gap_eV": 0.0, "magnetic_order": "none"}, "measured": ["Measured at an unlisted temperature: a = 4.766 Å (Wyckoff, Crystal Structures, volume 1, 1963; COD 9008670). The relaxed volume is 3.0% smaller."], "notes_on_the_results": {"notes": ["Relaxed LuN: space group Fm-3m, 2 atoms in the primitive cell, 13.12 Å³ per atom, 11.96 g/cm³", "Neighbours: Lu has 6 N at 2.36 Å and 12 Lu at 3.34 Å [LuN₆ octahedron]. N has 6 Lu at 2.36 Å.", "Formation energy: −1.900 eV per atom, from hcp Lu (space group P6_3/mmc) and N₂ molecules.", "Magnetism: no moments. No lower state came from starting with parallel spins.", "Band gap (revPBE+D3): none, as the valence and conduction bands overlap, by at least 0.16 eV. The density of states at the Fermi level, averaged over about 0.1 eV, is 0.03 per eV per atom."]}, "run_times": {"this_calculation": ["revPBE+D3 single point, 4 runs (2 atoms): from 4 s (7×7×7 k-mesh, spin-polarised) to 5 s (2,000 k-points, spin-polarised, light settings) on 4 vCPUs (Intel Xeon), summing to 17 s.", "revPBE+D3 relaxation, 2 runs (2 atoms, 4 steps): 6 s (15×15×15 k-mesh) and 8 s (20×20×20 k-mesh) on 4 vCPUs (Intel Xeon).", "revPBE+D3 single point with band energies, 3 runs (2 atoms, 12×12×12 k-mesh): from 3 s (bands at 5 k-points) to 4 s (bands at 756 k-points) on 4 vCPUs (Intel Xeon), summing to 11 s.", "s-dftd3, D3 dispersion energies at several volumes (2 atoms): 1 s on 4 vCPUs (Intel Xeon).", "Together these used 2.9 vCPU-minutes."]}}